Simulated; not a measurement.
{"formula": "CdCr2Se4", "space_group": "Fd-3m", "property": "relaxed structure and ground state", "method": {"name": "revPBE+D3", "program": "dft", "in_general": "The crystal is relaxed with density functional theory in a plane-wave PAW code, using revPBE+D3, with spin. That is revPBE, a GGA functional, with the D3(BJ) correction for dispersion forces. DFT starts from a learned potential's guess (PET-MAD or PET-OMat) where that lies near the starting structure, and from the starting structure too where the guess goes far. A few collinear magnetic orders are tried wherever a moment survives, and the relaxation keeps the starting symmetry unless such an order lowers it. All this is at 0 K, for perfectly ordered crystals, without zero-point energy, spin–orbit coupling or a Hubbard U."}, "caution": "Some of these results are doubtful; see the notes after them.", "structure": {"origin_choice": 2, "cell": {"a": 10.637}, "sites": [["Cd", "8a", 0.125, 0.125, 0.125], ["Cr", "16d", 0.5, 0.5, 0.5], ["Se", "32e", 0.2646, 0.2646, 0.2646]], "relaxed_in": "revPBE+D3", "starting_structure": "a measured one from the Crystallography Open Database", "before_relaxation": {"space_group": "Fd-3m", "origin_choice": 2, "cell": {"a": 10.74}, "sites": [["Cd", "8a", 0.125, 0.125, 0.125], ["Cr", "16d", 0.5, 0.5, 0.5], ["Se", "32e", 0.2644, 0.2644, 0.2644]]}}, "values": {"volume_Å3_per_atom": 21.49, "density_g_per_cm3": 5.87, "formation_energy_eV_per_atom": -0.642, "band_gap_eV": 0.34, "least_direct_gap_eV": 0.43, "magnetic_order": "ferromagnetic", "net_spin_moment_μB_per_formula_unit": 6.0, "largest_atomic_spin_moment_μB": 2.81}, "measured": ["Measured at an unlisted temperature: a = 10.740 Å (Raccah et al., Journal of Applied Physics, 1966; COD 9012053). The relaxed volume is 2.9% smaller. In the measured cell, the relaxed fractional coordinates put every atom within 0.01 Å of its measured place."], "notes_on_the_results": {"notes": ["Relaxed CdCr₂Se₄: space group Fd-3m, 14 atoms in the primitive cell, 21.49 Å³ per atom, 5.87 g/cm³", "Neighbours: Cd has 4 Se at 2.57 Å [CdSe₄ tetrahedron]. Cr has 6 Se at 2.51 Å [CrSe₆ octahedron, angles 83 to 97°]. Se has 3 Cr at 2.51 Å and 1 Cd at 2.57 Å. The shortest Cr–Cr distance is 3.76 Å.", "Formation energy: −0.642 eV per atom, from hcp Cd (space group P6_3/mmc), antiferromagnetic bcc Cr (space group Im-3m) and trigonal Se (space group P3_121).", "D3's coefficients for Cr aren't steady in this crystal. As its lengths go from 85% to 102%, their change moves D3's energy by 210 meV per atom, by the program s-dftd3. In our tests of HSE06+D3, crystals in which it moved by over 8 meV per atom typically came out 2% larger in volume than in r²SCAN+rVV10, and others 3% smaller. So this cell and its energy may be false.", "Magnetism: ferromagnetic, with a net moment of 6.00 μB per formula unit (μ₀M = 0.465 T). The moments within atomic spheres, whose radii are about 0.4 of each atom's shortest bond and so grow with it, are Cr 2.81, Se −0.07 μB.", "This is the lowest state found from six collinear starts. On the structure relaxed from parallel spins, rougher runs with fewer k-points give the states these energies in meV per Cr, by the share of Cr–Cr pairs that are opposed: parallel, 0; 1/4 at 3.76 Å and half at 6.51 Å, +12.7; 1/3 at 3.76 Å and 2/3 at 6.51 Å, +15.6; 2/3 at 3.76 Å and 1/3 at 6.51 Å, +45. With each relaxed and with the full k-points, the best other state lies 11.9 meV per Cr higher. The gap depends on that small lead: on the k-points of the final runs in revPBE+D3, the opposed order at +11.9 meV per Cr has a gap about 0.6 eV wider than this one's. The list leaves out further states, from +57 up.", "Band gap (revPBE+D3): 0.34 eV, from the top of the valence bands at a point near k = (0.38, 0.29, 0) in the majority spin to the bottom of the conduction bands at Γ in the other. At their nearest, the two edges' k-points lie 0.28 Å⁻¹ apart. The least direct gap within one spin is 0.43 eV, at Γ. Here k is in the reciprocal axes of the conventional cell."], "on_the_method": {"caveats": ["D3's coefficients for Cr aren't steady in this crystal. As its lengths go from 85% to 102%, their change moves D3's energy by 210 meV per atom, by the program s-dftd3. In our tests of HSE06+D3, crystals in which it moved by over 8 meV per atom typically came out 2% larger in volume than in r²SCAN+rVV10, and others 3% smaller. So this cell and its energy may be false.", "D3's coefficients change steeply with this crystal's size, which may have given it a false cell, energy, modulus or magnetic order."]}}, "run_times": {"this_calculation": ["revPBE+D3 single point, 9 runs: from 10 s (14 atoms, 4×4×4 k-mesh, light settings) to 1.9 min (28 atoms, 32 k-points, spin-polarised, light settings) on 4 vCPUs (Intel Xeon), summing to 7.5 min.", "revPBE+D3 single point (28 atoms, 64 k-points, spin-polarised): 27 s on 16 vCPUs (AMD EPYC).", "revPBE+D3 relaxation (14 atoms, 4×4×4 k-mesh, spin-polarised, 6 steps): 90 s on 4 vCPUs (Intel Xeon).", "revPBE+D3 relaxation (28 atoms, 32 k-points, spin-polarised, 4 steps): 2.5 min on 16 vCPUs (Intel Xeon).", "revPBE+D3 single point with band energies, 2 runs (14 atoms, 128 k-points, spin-polarised): 57 s (bands at 33 k-points) and 64 s (bands at 9 k-points) on 4 vCPUs (Intel Xeon).", "s-dftd3, D3 dispersion energies at several volumes (14 atoms): 1 s on 4 vCPUs (AMD EPYC).", "Together these used 91 vCPU-minutes."]}}